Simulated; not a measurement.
{"formula": "Ho3Cu4Ge4", "space_group": "Immm", "property": "optical response and colour of a metal", "method": {"name": "r²SCAN", "program": "our DFT code", "known_error": "In our tests on 21 metals, its reflectance near 633 nm missed the measured one by 4 percentage points in the median, but by 19 to 28 in copper, TiN and AuAl₂, and in an earlier test by 38 in VN."}, "notes": ["The spectrum is that of independent particles, without local fields or spin–orbit coupling. The free electrons' damping isn't calculated, but taken as 0.1 eV. The transitions between bands are smeared by 0.1 eV, and their lifetimes, which would smooth peaks and dips, are left out.", "A reflectance is a flat surface's at normal incidence, and the colour is that of its mirror reflection in daylight. They and ε are means over polarisations. The film is free-standing and has that mean ε, and the sunlight is AM1.5G. The sphere is far smaller than the wavelength, and a value for a range is a mean over photon energy. The dip is the lowest clear local minimum from 390 to 750 nm, and its place is only rough.", "r²SCAN puts the filled d bands of Cu too high, so any transitions from them begin too low, in a true metal by some tenths of an eV. The 4f electrons of Ho are held in the core, so every transition from or to them is missing.", "The lowest plasmon is taken as the first energy at which ε₁ rises through zero with an ε₂ under 2, or under 5 if that zero is sharp. The strongest peak of energy loss can lie far higher. Over 8 eV ε₁ often grazes zero, so the plasmon can be many eV wide, and another zero could have counted. Its energy hasn't been tested against measurement.", "The remaining notes are on the crystal's structure and ground state.", "Ho is calculated as trivalent, with its 4f electrons held in the core, so their moment and levels are left out. Its PAW file is pslibrary's, regenerated with an added f projector that was set by agreement with VASP."], "values": {"unscreened_plasma_energy_of_free_electrons_eV": 3.24, "least_unscreened_plasma_energy_over_polarisations_eV": 2.57, "polarisation_of_plasmon_and_onset": "along a", "lowest_plasmon_eV": 15.99, "interband_onset_eV": null, "reflectance_percent": {"450 nm": 47, "550 nm": 44, "633 nm": 48, "650 nm": 49}, "permittivity_at_633_nm": {"ε1": 6.3, "ε2": 18}, "dip_in_reflectance": {"wavelength_nm": 530, "reflectance_percent": 43}, "interband_ε2": {"0.5 eV": 37, "0.75 eV": 21, "1 eV": 14, "1.25 eV": 14, "1.5 eV": 15, "2 eV": 18, "3 eV": 17, "5 eV": 9.5}, "colour_CIELAB": {"L*": 73, "a*": 4, "b*": -2, "C*": 4}, "sunlight_absorbed_by_an_opaque_piece_percent": 51, "daylight_through_a_10_nm_film_percent": 27, "width_of_hyperbolic_range_eV": 0.0, "absorption_of_a_small_sphere_in_water_um2_per_um3": {"400 to 700 nm": 11, "700 to 1350 nm": 5.1}, "mean_interband_ε2_from_800_to_2500_nm": 18}, "structure": {"cell": {"a": 4.155, "b": 6.595, "c": 13.791}, "sites": [["Ho", "2a", 0, 0, 0], ["Ho", "4j", 0.5, 0, 0.3696], ["Cu", "8l", 0, 0.3107, 0.331], ["Ge", "4h", 0, 0.1914, 0.5], ["Ge", "4i", 0, 0, 0.2168]], "relaxed_in": "r²SCAN", "starting_structure": "a measured one from the Crystallography Open Database"}, "ground_state": {"method": "r²SCAN", "program": "our DFT code", "energy_above_hull_meV_per_atom": 0, "magnetic_order_without_4f_moments": "none"}, "notes_on_the_results": {"notes": ["The free electrons' plasma energy is 3.24 eV (3.9 along a, 3.0 along b and 2.6 along c). The plasmon is given for light polarised along a, where the crystal conducts best. That polarisation's ε₁ first rises through zero at 1.08 eV, but with an ε₂ of 14 that is too damped to count as a plasmon. The lowest zero that is sharp, or has little loss, is the plasmon at 15.99 eV.", "Up to 8 eV, the mean ε₂ of the transitions between bands has a local peak of 23 at 1.8 eV. For light polarised along a, the ε₂ of the transitions between bands is already over 1 at 0.3 eV, the lowest energy that is looked at, so no onset is given. A clear window, in which it stays under 1 just above the plasmon, is looked for only where the plasmon lies under 5 eV.", "At 633 nm, depending on the polarisation, it reflects 47% along a, 47% along b and 49% along c, a contrast of 2 points.", "The absorption of a small sphere of it in water has no strong, clear peak between 0.5 and 5 eV, but rises to 54 μm² per μm³ by 5 eV. The sphere's plasmon needs ε₁ near −3.5 and a small ε₂.", "From 0.62 eV to 1.07 eV, ε₁ is negative for one polarisation and positive for another, and that is the widest of several such stretches. But to count as hyperbolic it has to be larger in size than ε₂ in both, and no such range is 0.05 eV wide. Within that stretch it comes nearest at 0.87 eV, where ε is −9.2 + 18i along a, −3.3 + 18i along b and 8.6 + 17i along c."]}, "run_times": {"this_property": ["Our DFT code, r²SCAN single point with independent-particle optics (11 atoms, 432 k-points, 72 empty bands): 28 min on 4 vCPUs (AMD EPYC)."]}}